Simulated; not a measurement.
{"formula": "Te", "space_group": "P3_121", "property": "Seebeck coefficient against doping and temperature", "of": {"carriers": "holes"}, "method": {"name": "Boltzmann equation at a constant relaxation time, on HSE06's bands with spin–orbit coupling, as our own script fitted them to its levels and r²SCAN's", "program": "The DFT code and BoltzTraP2 26.3.1", "known_error": "In our tests on five undoped semimetals at 300 K, it had the wrong sign in two, and missed the measured coefficients by 8 to 79 μV/K, while it gave another, Fe₂VAl, a false gap of about 1 eV. In our tests on 16 doped crystals with gaps under 1 eV in r²SCAN, it missed 66 measured coefficients by 20 μV/K in the median, and nine in ten by under 70."}, "notes": ["BoltzTraP2 interpolated the bands from 462 k-points that symmetry leaves distinct, and misses further points near the edges by about 3 meV.", "Each mass is that of one parabolic band with as many holes and the same conductivity or Seebeck coefficient. Those are of the holes alone, and count the undoped crystal's own among them.", "The values without an axis are for grains of all orientations side by side.", "While one sign of carrier conducts, the coefficient depends on how the relaxation time changes with energy, and not on its length. The second set of values has scattering in proportion to the density of states, which in doped crystals missed measurements by more, nearly always falling short, and sometimes had the wrong sign.", "Doping only moves the Fermi level in the static crystal's bands, which is crude at 10²¹ per cm³. Phonon drag and polarons are left out, and whether the crystal can be so doped or so heated isn't calculated.", "The remaining notes are on the crystal's structure and ground state.", "The ground state's two gaps alone don't show whether spin–orbit coupling has inverted the bands.", "With spin–orbit coupling a gap in r²SCAN+rVV10 is usually too narrow, unless the bands are inverted, so it needn't be nearer the real one than the gap without."], "caution": "Some of these results are doubtful; see the notes after them.", "structure": {"cell": {"a": 4.466, "c": 5.949}, "sites": [["Te", "3a", 0.2649, 0, "1/3"]], "relaxed_in": "r²SCAN+rVV10", "starting_structure": "a measured one from the Crystallography Open Database"}, "values": {"net_doping_per_cm3": [1e+18, 1e+19, 1e+20, 1e+21], "seebeck_coefficient_microvolt_per_K": {"300 K": [318, 150, 104, 46], "600 K": [402, 310, 188, 80], "900 K": [118, 358, 250, 108]}, "seebeck_coefficient_with_scattering_by_density_of_states_microvolt_per_K": {"300 K": [252, 73, 30, 29], "600 K": [219, 161, 55, 39], "900 K": [-48, 156, 98, 52]}, "seebeck_coefficient_by_axis_microvolt_per_K": {"a": {"300 K": [303, 135, 91, 42], "600 K": [374, 279, 167, 77], "900 K": [70, 322, 230, 106]}, "c": {"300 K": [350, 175, 115, 47], "600 K": [439, 347, 205, 82], "900 K": [168, 390, 266, 109]}}, "conductivity_over_relaxation_time_1e18_per_ohm_m_s": {"300 K": [0.15, 1.4, 13, 130], "600 K": [0.16, 1.3, 13, 120], "900 K": [0.69, 1.5, 13, 120]}, "conductivity_over_relaxation_time_by_axis_1e18_per_ohm_m_s": {"a": {"300 K": [0.15, 1.4, 9.2, 72], "600 K": [0.13, 1.1, 8.9, 70], "900 K": [0.52, 1.1, 8.4, 68]}, "c": {"300 K": [0.15, 1.6, 20, 240], "600 K": [0.21, 1.8, 21, 230], "900 K": [1.0, 2.3, 21, 220]}}, "undoped_seebeck_coefficient_microvolt_per_K": {"300 K": -165, "600 K": -42, "900 K": 43}, "undoped_seebeck_coefficient_with_scattering_by_density_of_states_microvolt_per_K": {"300 K": -324, "600 K": -178, "900 K": -87}, "undoped_seebeck_coefficient_by_axis_microvolt_per_K": {"a": {"300 K": -110, "600 K": -48, "900 K": -3}, "c": {"300 K": -258, "600 K": -34, "900 K": 92}}, "undoped_conductivity_over_relaxation_time_1e18_per_ohm_m_s": {"300 K": 0.00077, "600 K": 0.084, "900 K": 0.67}, "undoped_conductivity_over_relaxation_time_by_axis_1e18_per_ohm_m_s": {"a": {"300 K": 0.00073, "600 K": 0.07, "900 K": 0.52}, "c": {"300 K": 0.00086, "600 K": 0.11, "900 K": 0.98}}, "undoped_carriers_of_each_sign_per_cm3": {"300 K": 1900000000000000.0, "600 K": 2.6e+17, "900 K": 2.7e+18}, "fermi_level_below_the_valence_band_top_eV": {"300 K": [-0.02, 0.06, 0.2, 0.44], "600 K": [-0.12, 0.0, 0.17, 0.43], "900 K": [-0.18, -0.08, 0.12, 0.41]}, "conductivity_mass_in_electron_masses": {"300 K": [0.18, 0.19, 0.22, 0.22], "600 K": [0.21, 0.21, 0.22, 0.23], "900 K": [0.22, 0.22, 0.22, 0.24]}, "seebeck_mass_in_electron_masses": {"300 K": [0.25, 0.28, 0.81, 1.5], "600 K": [0.49, 0.55, 0.93, 1.4], "900 K": [0.84, 0.87, 1.1, 1.3]}, "highest_power_factor_over_relaxation_time_1e10_W_per_m_K2_s": {"300 K": 31, "600 K": 85, "900 K": 140}, "doping_at_that_power_factor_per_cm3": {"300 K": 7e+20, "600 K": 7e+20, "900 K": 7e+20}, "seebeck_coefficient_at_that_power_factor_microvolt_per_K": {"300 K": 58, "600 K": 101, "900 K": 132}, "with_a_coefficient_of_at_least_100_microvolt_per_K": {"highest_power_factor_over_relaxation_time_1e10_W_per_m_K2_s": {"300 K": 14}, "doping_at_that_power_factor_per_cm3": {"300 K": 1e+20}, "seebeck_coefficient_at_that_power_factor_microvolt_per_K": {"300 K": 100}}, "gap_of_these_bands_eV": 0.37}, "ground_state": {"method": "r²SCAN+rVV10", "program": "dft", "energy_above_hull_meV_per_atom": 0, "magnetic_order": "none"}, "notes_on_the_results": {"notes": ["The bands are r²SCAN's, corrected by a fit to HSE06's own levels at 72 k-points. Near the edges the fit misses a point that is left out of it by about 8 meV, on average.", "The bands have a gap of 0.37 eV, against a gap of 0.14 eV in r²SCAN with spin–orbit coupling.", "Within 0.3 eV of their top, the valence bands have maxima at H (2 valleys, with one spin) and at H (2 valleys, with one spin, 0.13 eV lower). Near the conduction band's bottom the fit misses one of HSE06's own levels by 33 meV. Valleys with a barrier of under 15 meV between them count as one. Where the coupling parts the spins, a valley that is named for a point may lie beside it.", "The undoped crystal's own electrons and holes change the coefficient by 10 μV/K or more up to 10¹⁸ per cm³ at 600 K and up to 10¹⁹ at 900 K, and the second set's often at heavier doping and lower temperature too. Those values hang on the gap, and on giving electrons and holes the same relaxation time.", "The undoped values hang on the gap, and the coefficient above all on the assumption that electrons and holes have the same relaxation time. At 900 K the two sets disagree even in its sign, so the bands alone don't settle it. At 300 K they hold only for a perfect crystal, since a real one's defects can outnumber so few carriers.", "The highest power factor is sought among the dopings of 10¹⁷ to 10²¹ per cm³ that give the coefficient the carriers' own sign, and leave the Fermi level within 0.5 eV of the gap. At 300 K its coefficient is under 100 μV/K in size, so the carriers' own conduction of heat would leave a poor thermoelectric.", "The remaining notes are on the crystal's structure and ground state.", "Learned potentials relaxed some other structures of this formula and put them higher, and DFT didn't calculate them, so one may still be lower.", "In r²SCAN+rVV10, a gap as narrow as this crystal's is often half the real one, or less."]}, "run_times": {"this_property": ["r²SCAN single point, 2 runs (3 atoms): 3 s (100 k-points) and 6 s (525 k-points) on 4 vCPUs.", "r²SCAN single point with band energies, 4 runs (3 atoms, 288 k-points): from 4 s (bands at 10 k-points) to 26 s (bands at 132 k-points) on 4 vCPUs, summing to 48 s.", "r²SCAN+SOC single point with band energies, 4 runs (3 atoms, 240 k-points): from 36 s (bands at 17 k-points) to 63 s (bands at 60 k-points) on 4 vCPUs (Intel Xeon), summing to 3.0 min.", "r²SCAN+SOC single point with band energies, 2 runs (3 atoms, 240 k-points): 15 s (bands at 198 k-points) and 27 s (bands at 200 k-points) on 16 vCPUs (AMD EPYC).", "Gaussian-process model of a hybrid's correction to the bands, 4 runs: 2 s each on 4 vCPUs (AMD EPYC), summing to 8 s.", "HSE06+SOC single point with band energies, 3 runs (3 atoms, 100 k-points, light settings): from 2.4 min (bands at 17 k-points) to 9.1 min (bands at 21 k-points) on 16 vCPUs (AMD EPYC), summing to 14 min.", "BoltzTraP2, band interpolation and Boltzmann transport (3 atoms, 10 bands, 462 irreducible k-points): 58 s on 4 vCPUs (AMD EPYC).", "BoltzTraP2, band interpolation and search for valleys (3 atoms, 10 bands, 462 irreducible k-points): 48 s on 4 vCPUs (AMD EPYC).", "Together these used 4.3 vCPU-hours."]}}